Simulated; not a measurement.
{"formula": "BaPdSn", "space_group": "P2_1/c", "property": "band gap", "method": {"name": "HSE06, without phonons or spin–orbit coupling, but for the values that name the coupling", "program": "dft", "known_error": "In our tests HSE06 closed several narrow gaps, of up to 0.3 eV, and an optical one of 0.75 eV. A zero can also be false where the real crystal has a lower symmetry."}, "values": {"band_gap_eV": 0.0, "band_gap_with_spin_orbit_eV": 0.0}, "structure": {"cell": {"a": 6.839, "b": 7.072, "c": 8.575, "beta": 122.19}, "sites": [["Ba", "4e", 0.2127, 0.1401, 0.4138], ["Pd", "4e", 0.3807, 0.6024, 0.3263], ["Sn", "4e", 0.2607, 0.6293, 0.5753]], "relaxed_in": "r²SCAN", "starting_structure": "a calculated one from the Open Quantum Materials Database"}, "ground_state": {"method": "r²SCAN", "program": "dft", "energy_above_hull_meV_per_atom": 0, "band_gap_eV": 0.0, "band_gap_with_spin_orbit_eV": 0.0, "magnetic_order": "none"}, "notes_on_the_results": {"notes": ["The valence and conduction bands overlap, by at least 0.56 eV.", "When HSE06 is made self-consistent with spin–orbit coupling, any gap is still under 0.05 eV."]}, "run_times": {"this_property": ["HSE06 single point with band energies (12 atoms, 40 k-points, bands at 7 k-points): 41 s on 16 vCPUs (AMD EPYC).", "HSE06+SOC single point with band energies (12 atoms, 40 k-points, bands at 3 k-points): 3.9 min on 32 vCPUs (AMD EPYC).", "Together these used 2.3 vCPU-hours."]}}